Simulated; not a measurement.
{"formula": "AgZnRhF6", "space_group": "P-31c", "property": "Seebeck coefficient against doping and temperature", "of": {"carriers": "holes"}, "method": {"name": "Boltzmann equation at a constant relaxation time, on r²SCAN's bands with spin–orbit coupling", "program": "The DFT code and BoltzTraP2 26.3.1", "known_error": "In our only tests with gaps over 1 eV in r²SCAN, on three oxides and TiCoSb, whose gaps reach 2.2 eV, it fell short of all 14 measured coefficients, typically by a third. Our checks add no k-points between the lines that a note describes, so a value can occasionally be off by several times what they show, above all where many bands cross near an edge, as in a supercell."}, "notes": ["Each mass is that of one parabolic band with as many holes and the same conductivity or Seebeck coefficient.", "The values without an axis are for grains of all orientations side by side.", "While one sign of carrier conducts, the coefficient depends on how the relaxation time changes with energy, and not on its length. The second set of values has scattering in proportion to the density of states, which in doped crystals missed measurements by more, nearly always falling short, and sometimes had the wrong sign.", "Doping only moves the Fermi level in the static crystal's bands, which is crude at 10²¹ per cm³. Phonon drag and polarons are left out, and whether the crystal can be so doped or so heated isn't calculated.", "The remaining notes are on the crystal's structure and ground state.", "r²SCAN puts Cu's and Ag's filled d levels too high, so such a compound's gap is typically 1 to 2 eV too narrow, and can close."], "caution": "Some of these results are doubtful; see the notes after them.", "structure": {"cell": {"a": 5.325, "c": 10.291}, "sites": [["Ag", "2b", 0, 0, 0], ["Zn", "2c", "1/3", "2/3", 0.25], ["Rh", "2d", "2/3", "1/3", 0.25], ["F", "12i", 0.0075, 0.363, 0.6463]], "relaxed_in": "r²SCAN", "starting_structure": "a calculated one from the Alexandria database"}, "values": {"net_doping_per_cm3": [1e+18, 1e+19, 1e+20, 1e+21], "seebeck_coefficient_microvolt_per_K": {"300 K": [739, 541, 344, 157], "600 K": [814, 615, 417, 221], "900 K": [853, 654, 456, 259]}, "seebeck_coefficient_with_scattering_by_density_of_states_microvolt_per_K": {"300 K": [663, 465, 270, 96], "600 K": [762, 564, 366, 174], "900 K": [816, 617, 419, 224]}, "seebeck_coefficient_by_axis_microvolt_per_K": {"a": {"300 K": [736, 538, 341, 153], "600 K": [805, 606, 408, 211], "900 K": [840, 642, 444, 245]}, "c": {"300 K": [742, 543, 347, 161], "600 K": [822, 624, 426, 230], "900 K": [863, 665, 466, 270]}}, "conductivity_over_relaxation_time_1e18_per_ohm_m_s": {"300 K": [0.0053, 0.053, 0.52, 4.6], "600 K": [0.0031, 0.031, 0.31, 2.8], "900 K": [0.0022, 0.022, 0.22, 2.0]}, "conductivity_over_relaxation_time_by_axis_1e18_per_ohm_m_s": {"a": {"300 K": [0.004, 0.039, 0.39, 3.4], "600 K": [0.0022, 0.022, 0.22, 2.0], "900 K": [0.0015, 0.015, 0.15, 1.4]}, "c": {"300 K": [0.0079, 0.079, 0.78, 7.0], "600 K": [0.0049, 0.049, 0.49, 4.5], "900 K": [0.0035, 0.035, 0.35, 3.4]}}, "fermi_level_below_the_valence_band_top_eV": {"300 K": [-0.15, -0.1, -0.03, 0.04], "600 K": [-0.38, -0.26, -0.14, -0.02], "900 K": [-0.63, -0.45, -0.27, -0.09]}, "conductivity_mass_in_electron_masses": {"300 K": [5.4, 5.4, 5.4, 6.1], "600 K": [9.0, 9.0, 9.1, 9.9], "900 K": [13, 13, 13, 14]}, "seebeck_mass_in_electron_masses": {"300 K": [6.7, 6.7, 6.7, 6.5], "600 K": [6.0, 6.0, 6.0, 5.8], "900 K": [5.4, 5.4, 5.4, 5.2]}, "highest_power_factor_over_relaxation_time_1e10_W_per_m_K2_s": {"300 K": 12, "600 K": 14, "900 K": 14}, "doping_at_that_power_factor_per_cm3": {"300 K": 8e+20, "600 K": 1e+21, "900 K": 1e+21}, "seebeck_coefficient_at_that_power_factor_microvolt_per_K": {"300 K": 175, "600 K": 221, "900 K": 259}, "gap_of_these_bands_eV": 2.19}, "ground_state": {"method": "r²SCAN", "program": "dft", "energy_above_hull_meV_per_atom": 19, "magnetic_order": "none"}, "notes_on_the_results": {"notes": ["The holes are so heavy that they may hop rather than move in bands, which the calculation assumes.", "The bands have a gap of 2.19 eV, against a gap of 2.22 eV without spin–orbit coupling.", "Within 0.3 eV of their top, the valence bands have maxima at Γ (one valley), at Γ (one valley, 0.03 eV lower), at A (one valley, shared by 2 bands, 0.17 eV lower) and at L (3 valleys, 0.30 eV lower). Valleys with a barrier of under 15 meV between them count as one. Where two bands cross, the interpolation can make the crossing look like a valley.", "The sums count the calculated bands' states within 1.2 eV of the band edges, with BoltzTraP2's limit on the Fermi function's argument (fd._FD_XMAX) set to 60. For the second set, our script finds the mean squared velocity at each energy in bins of 0.005 meV, on up to eight randomly shifted k-meshes.", "BoltzTraP2 interpolated the bands from 232 k-points that symmetry leaves distinct, and misses further points near the edges by about 1 meV. The crystal's lattice planes lie up to 10.3 Å apart, so each k-point near a band edge was put on a line of 16 across the zone, at right angles to those planes. As a check, the sums were repeated with lines of half as many, and with a Fourier series that is smoother from one line to the next, each time with other random shifts. That changes the given tables of Seebeck coefficients and conductivities by 5% or less, with a coefficient's size taken as at least 86 μV/K and at most 500.", "The highest power factor is sought among the dopings of 10¹⁷ to 10²¹ per cm³ that give the coefficient the carriers' own sign, and leave the Fermi level within 0.5 eV of the gap. At 600 and 900 K it is still rising at one of those limits."]}, "run_times": {"this_property": ["r²SCAN+SOC single point with band energies, 2 runs (18 atoms, 48 k-points): 19 s (bands at 28 k-points) and 27 s (bands at 70 k-points) on 16 vCPUs (AMD EPYC).", "r²SCAN+SOC single point with band energies (18 atoms, 48 k-points, bands at 180 k-points): 52 s on 16 vCPUs (Intel Xeon).", "BoltzTraP2, band interpolation and Boltzmann transport, 3 runs (18 atoms, 18 bands): from 20 s (120 irreducible k-points) to 21 s (232 irreducible k-points) on 4 vCPUs (Intel Xeon), summing to 62 s.", "BoltzTraP2, band interpolation and search for valleys (18 atoms, 18 bands, 58 irreducible k-points): 2 s on 4 vCPUs (AMD EPYC).", "Together these used 30 vCPU-minutes."]}}